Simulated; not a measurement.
{"formula": "Sr2ScSnO6", "space_group": "Fm-3m", "property": "orbital make-up of the electronic states", "method": {"name": "r²SCAN, with Löwdin's projections of the states", "program": "our DFT code", "known_error": "In our tests on 61 crystals, our DFT code and VASP agreed within 0.05 eV on a centre and 1 point on a share nine times in ten, but another choice of orbitals often changes a share by 10 to 60% of itself, and typically moves a centre by 0.1 eV, or by 0.3 for an early metal's d and 0.7 for a metal's p."}, "notes": ["Our DFT code projects the states on free atoms' orbitals, made orthogonal by Löwdin's method, and our own script averages over energy, so counts and shares are approximate.", "A shell's centre is the mean energy of the middle 80% of its filled states, over all its element's atoms, and its marks are the means around their 10% and 90% points. Its count includes its share of the bonds, so a formally empty shell has one too.", "What a shell has below the lowest energy that is counted, as in the 2s bands of N, O and F, is left out, so its count can be short.", "Energies are from the Fermi level, and states are counted down to −12 eV, or −17 for Sn 5s. A shell may have gaps between its marks, so its centre is a mean and needn't be a level. Weight in a distant band can pull a mark far out, and the centre too.", "Densities of states are of both spins, and are converged to about 5%, except beside narrow peaks and in dips. Those at the Fermi level are averaged over about 0.1 eV, so beside a steep edge they take in its tail.", "The rest of the states lies in shells that aren't named, such as most elements' outer s, or in no orbital, as between the atoms. Most metals' empty p shells aren't projected on, so their neighbours' counts and shares take in part of that weight.", "The empty d shell of Sr is projected on for the shares, and not for the counts.", "The d shells of Sr and Sc are wide enough to take in part of the neighbours' states, so their weight in the filled states and at the Fermi level can be too high.", "These states are calculated without spin–orbit coupling, which would split Sn 5p.", "The remaining notes are on the crystal's structure and ground state.", "r²SCAN can give a metal moments that are too large, or that the real one lacks, and can choose the wrong order."], "caution": "The crystal's structure or ground state is in some doubt; see the notes after the results.", "structure": {"cell": {"a": 8.17}, "sites": [["Sr", "8c", 0.25, 0.25, 0.25], ["Sc", "4a", 0, 0, 0], ["Sn", "4b", 0.5, 0.5, 0.5], ["O", "24e", 0.2518, 0, 0]], "relaxed_in": "r²SCAN", "starting_structure": "a calculated one from the Alexandria database"}, "values": {"filled_shells": {"Sc 3d": {"electrons_per_atom": 1.3, "centre_eV": -2.38, "lower_mark_eV": -4.0, "upper_mark_eV": -1.2}, "Sn 5s": {"electrons_per_atom": 0.6, "centre_eV": -5.88, "lower_mark_eV": -6.1, "upper_mark_eV": -5.7}, "Sn 5p": {"electrons_per_atom": 0.9, "centre_eV": -3.48, "lower_mark_eV": -3.9, "upper_mark_eV": -2.3}, "O 2p": {"electrons_per_atom": 5.1, "centre_eV": -1.69, "lower_mark_eV": -3.8, "upper_mark_eV": -0.4}}, "states_at_the_fermi_level_per_eV_per_atom": 0.43, "mean_states_per_eV_per_atom_in_ranges_from_the_fermi_level": {"−1.5 to 0 eV": 1.07, "−0.3 to 0 eV": 0.62, "0 to 0.3 eV": 0.29, "0 to 1.5 eV": 0.068}, "shares_at_the_fermi_level_percent": {"O 2p": 96, "Sr 4d": 2, "the rest": 2}, "states_at_the_fermi_level_per_eV_per_atom_of_its_element": {"Sr 4d": 0.038, "Sc 3d": 0.014, "Sn 5s": 0.0, "Sn 5p": 0.01, "O 2p": 0.69}}, "ground_state": {"method": "r²SCAN", "program": "our DFT code", "energy_above_hull_meV_per_atom": 78, "magnetic_order": "ferromagnetic"}, "notes_on_the_results": {"notes": ["Within 1.5 eV of the Fermi level the density of states, per eV and atom and averaged over about 0.1 eV, is highest (1.41) at −1.40 eV. It stays above half of that from −2.18 to −0.18 eV, which reaches beyond those 1.5 eV. Within 1.5 eV of the Fermi level it is lowest (0.000) at the upper end of that range.", "The remaining notes are on the crystal's structure and ground state.", "The crystal's carriers and moments are those of holes in its anions' p bands. A functional without exact exchange spreads such holes too far, and so can a hybrid on the same symmetric structure. A real crystal would probably trap them, on single anions or in bonds between two, and not be a magnetic metal."]}, "run_times": {"this_property": ["Our DFT code, r²SCAN single point with density of states, 2 runs (10 atoms, 8×8×8 k-mesh, 14×14×14 k-mesh for the density of states, spin-polarised): 19 to 31 s each on 16 vCPUs (Intel Xeon).", "Of these, the runs added for the analysis of the shells (methods run: r²SCAN) used 8.3 vCPU-minutes.", "Of these, the runs added for the analysis of the Fermi level (methods run: r²SCAN) used 5.1 vCPU-minutes.", "A calculation may also rest on runs that weren't added for it."]}}